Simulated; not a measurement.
{"formula": "YPu2F8", "space_group": "C2/m", "property": "plasma frequency and Fermi velocity", "method": {"name": "r²SCAN+U (U = 1 eV on Pu)", "program": "The DFT code and BoltzTraP2 26.3.1", "known_error": "In our tests on 28 metals, its plasma frequencies missed the measured ones by 13% in the median and were mostly too high, most of all in the magnets Fe and FeSn, at 1.7 and 2.6 times the measured."}, "notes": ["BoltzTraP2 interpolated the bands from 900 irreducible k-points. The sums over the Fermi surface are at 300 K, without spin–orbit coupling. The plasma frequency is Drude's, unscreened. All electrons are taken to have one mean free path λ, which isn't calculated. Correlations that make electrons heavier are left out.", "In reality an actinide's 5f bands are much changed by spin–orbit coupling and by correlation, which are left out, so these figures are only a rough guide wherever those bands reach the Fermi level.", "These figures depend on the U, and this method can leave a real Mott insulator metallic.", "These are the figures of the magnetic order that is given, and can change much with that order.", "The remaining notes are on the crystal's structure and ground state.", "The ground state's moments on plutonium are the spins alone, without the orbital moments that spin–orbit coupling brings. The real moments on plutonium, and their order, may be quite different, and in many such metals they vanish.", "r²SCAN+U can choose the wrong magnetic order, or give one to a crystal that really has none."], "caution": "Some of these results are doubtful; see the notes after them.", "structure": {"cell": {"a": 12.937, "b": 3.995, "c": 7.38, "beta": 102.61}, "sites": [["Y", "2a", 0, 0, 0], ["Pu", "4i", 0.2347, 0, 0.7332], ["F", "4i", 0.0548, 0, 0.7453], ["F", "4i", 0.1926, 0, 0.0734], ["F", "4i", 0.3069, 0, 0.4475], ["F", "4i", 0.4249, 0, 0.8687]], "relaxed_in": "r²SCAN+U (U = 1 eV on Pu)", "starting_structure": "a calculated one from the Alexandria database"}, "values": {"plasma_frequency_eV": 0.54, "rms_fermi_velocity_1e5_m_per_s": 0.54, "resistivity_times_mean_free_path_1e-16_ohm_m2": 94.2, "lowest_plasma_frequency_eV": 0.04, "highest_plasma_frequency_eV": 0.92, "resistivity_times_mean_free_path_along_best_axis_1e-16_ohm_m2": 32.5, "resistivity_times_mean_free_path_along_worst_axis_1e-16_ohm_m2": null, "spin_polarisation_of_current_percent": 100}, "ground_state": {"method": "r²SCAN+U", "program": "dft", "energy_above_hull_meV_per_atom": 117, "magnetic_order": "ferromagnetic", "kind_of_order_is_decided_in_this_method": false}, "notes_on_the_results": {"notes": ["The plasma frequency is 0.92 eV along b, 0.15 at 2° from c and 0.04 at 2° from the normal to the bc plane, with a root mean square of 0.54.", "The resistivity times λ is 32.5 × 10⁻¹⁶ Ω m² along b, 1000 at 3° from c and 13000 at 3° from the normal to the bc plane, with a harmonic mean of 94.2. A product of over 999 isn't given as a value, since it is only rough, and the k-mesh's noise can make it far too low.", "The mean plasma frequency is 0.54 eV for the majority spin and 0.00 eV for the minority spin, which add in squares. In these sums the two spins have 0.65 and 0.00 states per eV and atom. With one relaxation time, the current's spin polarisation is 100%, in favour of the majority spin.", "A plasma frequency under 0.2 eV may be mostly the k-mesh's noise.", "The remaining notes are on the crystal's structure and ground state.", "The lowest calculated mixture of competing phases rests on the fitted energy of Pu, with which that metal's compounds can be off by 1 eV for each of its atoms. Alloys and other metal-rich compounds of Pu are left out in r²SCAN+U, and one of them might lower the mixture.", "The magnetic order is undecided, since the lowest states are too close to rank with confidence.", "The ground state's Fermi level lies about 0.1 eV above a gap of about 0.8 eV, with 1 electron between them for every 11 atoms, and about 0.2 eV below a gap of about 0.5 eV, with 1 hole between them for every 11 atoms.", "The crystal comes out as a metal with its U, which suits insulators: a U favours moments, and an order of charges or orbitals that would open a gap can be missed."]}, "run_times": {"this_property": ["r²SCAN+U single point with band energies, 5 runs (11 atoms, 540 k-points, spin-polarised): from 79 s (bands at 320 k-points) to 2.5 min (bands at 900 k-points) on 16 vCPUs (Intel Xeon), summing to 9.0 min.", "BoltzTraP2, band interpolation and Boltzmann transport, 3 runs (11 atoms, 2 bands): from 3 s (121 irreducible k-points) to 4 s (900 irreducible k-points) on 4 vCPUs, summing to 10 s.", "Together these used 2.4 vCPU-hours."]}}